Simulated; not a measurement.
{"formula": "V6CoIr5", "space_group": "C2/m", "property": "magnetic ground state among collinear orders", "method": {"name": "r²SCAN", "program": "dft", "known_error": "On metals of V to Ni other than oxides and halides in our tests, it told rightly whether a magnet has a net moment or is an antiferromagnet in 82 of 96, made strong magnets' net moments 14% too large on average, and gave moments to 13 of 22 that have no magnetic order. Its competing phases and elements may have used any of our builds. Put on one zero, their energies agreed within 0.13 meV per atom in nine of ten, but about one magnetic run in fifty ended in another state."}, "notes": ["The moments are spins alone, and a site's is that within a sphere whose radius is about 0.4 of its atom's shortest bond.", "A label such as V3 counts that element's sites, in the structure's order.", "The values with spin–orbit coupling rest on a further run, with no atom moved and the spins started along c. All the others leave it out.", "The polarisation is averaged over about 0.1 eV.", "Moments that are too large can reverse the polarisation's sign, as they do in iron.", "r²SCAN puts the magnetic metals Cr, Fe and Co too low in energy beside many of their compounds, so one that has been made can seem unstable, most of all where that element is among its competing phases.", "In our tests r²SCAN made most magnetic metals' net moments too large, a few by over half. A weak moment can be several times too large, and even a large one may not be real."], "caution": "Some of these results are doubtful; see the notes after them.", "structure": {"cell": {"a": 13.512, "b": 3.973, "c": 7.03, "beta": 121.16}, "sites": [["V", "4i", 0.1487, 0, 0.9057], ["V", "4i", 0.1789, 0, 0.4282], ["V", "4i", 0.4738, 0, 0.7316], ["Co", "2a", 0, 0, 0], ["Ir", "2c", 0, 0, 0.5], ["Ir", "4i", 0.3339, 0, 0.3048], ["Ir", "4i", 0.3353, 0, 0.8652]], "relaxed_in": "r²SCAN", "starting_structure": "a calculated one from the Alexandria database"}, "values": {"magnetic_order": "ferrimagnetic", "kind_of_order_is_decided_in_this_method": true, "net_moment_μB_per_formula_unit": 2.02, "magnetisation_T": 0.15, "site_moments_μB": {"V3": 0.72, "V1": 0.09, "V2": -0.32, "Co": 1.28, "Ir1": -0.07, "Ir3": -0.06, "Ir2": -0.03}, "spin_polarisation_at_fermi_level_percent": 15, "with_spin_orbit": {"sizes_of_spin_moments_μB": {"V": {"from": 0.09, "to": 0.71}, "Co": 1.27}, "net_spin_moment_μB_per_formula_unit": 2.0}, "without_it_on_the_same_k_points": {"sizes_of_spin_moments_μB": {"V": {"from": 0.09, "to": 0.71}, "Co": 1.27}, "net_spin_moment_μB_per_formula_unit": 1.98}, "list_of_orders": [{"order": "spins opposed in 1/4 of the Co–V pairs at 2.61 Å, half of the V–V pairs at 2.71 Å and half at 2.76 Å (0.6 μB on V and 1.0 μB on Co)", "energy_meV_per_magnetic_atom": -4.2}, {"order": "spins opposed in half of the Co–V pairs at 2.61 Å, all of the V–V pairs at 2.71 Å and none at 2.76 Å (0.5 μB on V)", "energy_meV_per_magnetic_atom": 0}, {"order": "spins opposed in 1/4 of the Co–V pairs at 2.61 Å, half of the V–V pairs at 2.71 Å and none at 2.76 Å (0.6 μB on V)", "energy_meV_per_magnetic_atom": 1.0}]}, "ground_state": {"method": "r²SCAN", "program": "dft", "energy_above_hull_meV_per_atom": 49}, "notes_on_the_results": {"notes": ["By their coarse meshes of k-points, the list's energies can be several meV off.", "The crystal's relaxation began in space group Immm with 12 atoms in the primitive cell, and didn't keep that symmetry.", "This is the lowest state found from 33 collinear starts. The list's distances and energies, per magnetic atom, are from rougher runs with fewer k-points, on the structure relaxed from parallel spins. With the two compared states relaxed and with the full k-points, the best other state whose large spins aren't parallel lies 86 meV per magnetic atom higher. The list leaves out further states, from +7.7 up. The atoms that count as magnetic here are 1/3 of the V and all of the Co."]}}